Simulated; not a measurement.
{"formula": "AgCuGeSe3", "space_group": "Cc", "property": "surface energy and work function", "of": {"face": "(0 1 0)", "termination": "2 Se, with CuGe at 0.16 Å beneath it as cut"}, "method": {"name": "r²SCAN on a slab", "program": "dft", "known_error": "In our r²SCAN tests, work functions were 0.2 eV too low on average and up to 0.7 (37 faces of 16 crystals), and five elements' mean surface energies within 21% of measurement; compounds' are untested."}, "notes": ["The surface stress is rough: in our test on one face of a metal, it went from 0.8 to 1.9 N/m with the mesh and the thickness.", "The cut breaks 4.3 Cu–Se (2.40 Å) and 4.3 Ge–Se (2.47 Å) bonds per nm², for the two new faces together.", "The slab is bare and stoichiometric. A learned potential (PET-OMat) chose its cut and starting positions, from which r²SCAN relaxed it. A reconstruction may have been missed, and no other thickness was tried.", "The remaining notes are on the crystal's structure and ground state.", "r²SCAN puts Cu's and Ag's filled d levels too high, so such a compound's gap is typically 0.6 to 1.1 eV too narrow, and can close."], "caution": "Some of these results are doubtful; see the notes after them.", "structure": {"cell": {"a": 7.029, "b": 12.172, "c": 7.079, "beta": 111.36}, "sites": [["Ag", "4a", 0, 0.2505, 0], ["Cu", "4a", -0.0023, 0.0849, 0.4864], ["Ge", "4a", 0.0222, 0.417, 0.5151], ["Se", "4a", 0.3703, 0.0724, 0.6349], ["Se", "4a", 0.3823, 0.4305, 0.6252], ["Se", "4a", 0.4028, 0.2474, 0.103]], "relaxed_in": "r²SCAN", "starting_structure": "a calculated one from the Materials Project", "slab": {"atoms": 24, "thickness_A": 12.2, "surface_cell": {"a": 7.03, "b": 7.08, "gamma": 111.4}}}, "values": {"surface_energy_J_per_m2": 0.34, "work_function_eV": null, "tensile_surface_stress_averaged_over_directions_N_per_m": 1.0, "outer_atoms_move_out_from_slab_middle_A": {"Se": {"least": 0.17, "greatest": 0.27}}}, "ground_state": {"method": "r²SCAN", "program": "dft", "energy_above_hull_meV_per_atom": 20, "magnetic_order": "none"}, "notes_on_the_results": {"notes": ["The crystal has next to no gap, but the slab has one of 0.35 eV, and its Fermi level is taken at the middle of that. So its levels are unreliable, and aren't given as values.", "The atoms of so soft a crystal can stay where the learned potential left them, with forces under the limit, so the outer atoms' moves are unsure.", "Another cut of this face gives 0.37 J/m²."]}, "run_times": {"this_property": ["The learned potential PET-OMat, first guess at the structure, which DFT may not use (12 atoms): 11 s on 4 vCPUs (Intel Xeon).", "The learned potential PET-OMat, screening and relaxations of candidate slabs, 3 runs (at most 128 atoms): from 64 s (1 face) to 6.4 min (14 faces) on 16 vCPUs (AMD EPYC), summing to 8.6 min.", "r²SCAN relaxation in a fixed cell, 5 runs (cell with vacuum): from 67 s (24 atoms, 36 k-points, 5 steps) to 3.8 min (48 atoms, 18 k-points, 7 steps) on 16 vCPUs (AMD EPYC), summing to 9.8 min.", "r²SCAN single point, 8 runs: from 69 s (24 atoms, 64 k-points, cell with vacuum) to 2.7 min (24 atoms, 384 k-points) on 16 vCPUs (AMD EPYC), summing to 13 min.", "r²SCAN single point (12 atoms, 640 k-points): 3.8 min on 4 vCPUs (Intel Xeon Platinum 8488C).", "r²SCAN single point with band energies, 4 runs (cell with vacuum): from 76 s (24 atoms, 64 k-points, bands at 20 k-points) to 3.1 min (48 atoms, 32 k-points, bands at 17 k-points) on 16 vCPUs (AMD EPYC), summing to 7.5 min.", "Together these used 11 vCPU-hours.", "These runs were for 5 cuts of its faces together."]}}